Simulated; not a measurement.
{"formula": "Rb2SnBr6", "space_group": "Fm-3m", "property": "an insulator's quasiparticle gap, as photoemission measures it", "method": {"name": "G₀W₀, starting from the crystal as relaxed in r²SCAN+rVV10", "program": "dft", "settings": {"start": "HSE06"}, "as_run": ["G₀W₀ from HSE06, by the DFT code, on the structure that r²SCAN+rVV10 relaxed in the DFT code, with the screening's full dependence on frequency and without spin–orbit coupling or phonons."], "by_quantity": ["band gap, least direct gap: G₀W₀ from HSE06"], "in_general": "One step of many-body perturbation theory corrects a starting functional's band edges for screened exchange and correlation. Excitons, phonons and spin–orbit coupling, which usually lower absorption edges, are left out. Started from r²SCAN it averaged 0.1 eV above 24 simple solids' measured gaps, and started from HSE06 0.3, scattering by 0.2. From r²SCAN, shallow filled d levels left gaps too narrow, by 1.4 eV in CuCl and 0.5 in ZnO, probably partly because our basis is incomplete. The DFT code calculates the quasiparticle levels. Our own scripts extrapolate them in plane waves and k-points, interpolate the corrections onto the crystal's denser bands, and for heavy atoms may estimate spin–orbit coupling from its effect in r²SCAN."}, "notes": ["G₀W₀ from HSE06, by the DFT code, on the structure that r²SCAN+rVV10 relaxed in the DFT code, with the screening's full dependence on frequency and without spin–orbit coupling or phonons."], "caution": "Some of these results are doubtful; see the notes after them.", "structure": {"cell": {"a": 10.588}, "sites": [["Rb", "8c", 0.25, 0.25, 0.25], ["Sn", "4a", 0, 0, 0], ["Br", "24e", 0.2468, 0, 0]], "relaxed_in": "r²SCAN+rVV10", "starting_structure": "a calculated one from the Materials Project"}, "values": {"band_gap_by_G₀W₀_from_HSE06_in_eV": 3.71, "least_direct_gap_by_G₀W₀_from_HSE06_in_eV": 3.73, "excess_of_the_least_direct_gap_over_the_band_gap_by_G₀W₀_from_HSE06_in_eV": 0.03}, "notes_on_the_results": {"notes": ["Band gap by G₀W₀: 3.71 eV, indirect, from a point near k = (0.33, 0, 0) to Γ. At their nearest, the two edges' k-points lie 0.20 Å⁻¹ apart. The least direct gap is 3.73 eV, at Γ. Other k-points, in another valley or along a flat band, lie so near an edge in energy that whether the gap is direct is too close to tell. Taken at face value, the valence band is 0.05 eV lower at X than at a point near k = (0.33, 0, 0). Here k is in the reciprocal axes of the conventional cell.", "In HSE06, G₀W₀'s two edge states lie 2.23 eV apart. With bare exact exchange in place of HSE06's exchange and correlation they would lie 8.4 eV apart, so screening takes back 4.7 eV. The quasiparticles' weights Z are 0.80 at the top and 0.83 at the bottom.", "Convergence: 16 k-points, with the screening and the empty bands cut off at 100 eV, give an unconverged 3.57 eV. Extrapolating the mesh, from 8 and 16 points, changes that by +0.03 eV. Extrapolating the basis, by runs with harder PAW files and cutoffs of up to 260 eV on a coarser mesh, from r²SCAN, and by a remainder that is fitted to higher cutoffs in small cells, changes it by +0.11 eV. An edge lies between the mesh's points, where the correction is interpolated. The numerical error is about ±0.06 eV, mostly from the basis.", "Spin–orbit coupling narrows r²SCAN's gap by 0.09 eV."], "on_the_method": {"caveats": ["An edge lies between the mesh's points, where the correction is interpolated. The numerical error is about ±0.06 eV, mostly from the basis."], "uncertainty_of_the_calculation": {"band gap": "0.06 eV"}}}, "run_times": {"this_calculation": ["G₀W₀@HSE06 quasiparticle energies with their ground state, 2 runs (9 atoms, 711 bands, 100 eV screening cutoff): 34 s (2×2×2 k-mesh) and 39 s (16 k-points) on 4 vCPUs (AMD EPYC).", "G₀W₀@r²SCAN quasiparticle energies with their ground state, 3 runs (9 atoms, 4 k-points): from 8 s (711 bands, 100 eV screening cutoff) to 38 s (1,499 bands, 165 eV screening cutoff) on 4 vCPUs (AMD EPYC), summing to 61 s.", "G₀W₀@r²SCAN quasiparticle energies with their ground state (9 atoms, 4 k-points, 2,896 bands, 260 eV screening cutoff): 2.2 min on 16 vCPUs (Intel Xeon).", "r²SCAN+rVV10 single point with band energies (9 atoms, 3×3×3 k-mesh, bands at 1 k-point): 4 s on 4 vCPUs (AMD EPYC).", "r²SCAN single point, 2 runs (9 atoms): 6 s (3×3×3 k-mesh) and 6 s (5×5×5 k-mesh) on 4 vCPUs (AMD EPYC).", "r²SCAN single point with band energies, 2 runs (9 atoms, 3×3×3 k-mesh): 4 s (bands at 2 k-points) and 7 s (bands at 20 k-points) on 4 vCPUs (AMD EPYC).", "r²SCAN+SOC single point with band energies (9 atoms, 3×3×3 k-mesh, with a search for the band edges over many further k-points): 8 s on 16 vCPUs (Intel Xeon).", "Together these used 48 vCPU-minutes."]}}